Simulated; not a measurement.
{"formula": "KU(BO3)2", "space_group": "R-3", "property": "refractive index and optical absorption", "method": {"name": "r²SCAN+U by independent particles, moved to HSE06's gap, without excitons, local fields, phonons or spin–orbit coupling", "program": "dft", "known_error": "We have no test on magnets, and in our tests on 54 other crystals with direct gaps over 1.2 eV, it missed the refractive index measured below the gap by 3% on average."}, "notes": ["Spin–orbit coupling, which is left out, splits a partly filled f shell, and may change the gap and this spectrum markedly.", "The onsets share the error of HSE06's gap. We have no test on such magnets, and in our tests on four magnetic dioxides of actinides HSE06 missed the measured gap by 0.3 eV on average.", "The remaining notes are on the crystal's structure and ground state.", "The ground state's moments on uranium are the spins alone, without the orbital moments that spin–orbit coupling brings. The real moments on uranium, and their order, may be quite different, or they may vanish.", "In our tests on UO₂, CeO₂ and CeF₃, the gap in r²SCAN+U was about 1 to 3 eV too narrow (against the measured gaps in Chen and Kaltsoyannis, J. Phys. Chem. C 126, 11426, 2022; Lukens et al., Chemical Science, 2023; and Itoh et al., Journal of Luminescence, 2009).", "With spin–orbit coupling a gap in r²SCAN+U is usually too narrow, so it needn't be nearer the real one than the gap without.", "r²SCAN+U can choose the wrong magnetic order, or give one to a crystal that really has none."], "caution": "The crystal's structure or ground state is in some doubt; see the notes after the results.", "values": {"refractive_index_at_long_wavelengths": 1.76, "electronic_permittivity": 3.1, "refractive_index_at_589_nm": 1.79, "refractive_index_at_589_nm_by_polarisation": {"across c": 1.84, "along c": 1.69}, "birefringence_at_long_wavelengths": 0.131, "birefringence_at_589_nm": 0.144, "abbe_number": 34, "onset_of_direct_absorption_at_1_per_μm_eV": 5.05, "onset_above_band_gap_eV": 1.2, "onset_of_direct_absorption_at_10_per_μm_eV": 5.18, "direct_absorption_at_589_nm_per_μm": 0, "efficiency_of_an_ideal_solar_cell_0.5_μm_thick_by_direct_absorption_percent": 0.0}, "structure": {"cell": {"a": 5.259, "c": 17.588}, "sites": [["K", "3a", 0, 0, 0], ["U", "3b", 0, 0, 0.5], ["B", "6c", 0, 0, 0.237], ["O", "18f", 0.0433, 0.4495, 0.9042]], "relaxed_in": "r²SCAN+U (U = 1 eV on uranium)", "starting_structure": "a calculated one from the Alexandria database"}, "ground_state": {"method": "r²SCAN+U", "program": "dft", "energy_above_hull_meV_per_atom": 27, "magnetic_order": "ferromagnetic", "kind_of_order_is_decided_in_this_method": false}, "notes_on_the_results": {"notes": ["Every transition is moved up by 1.41 eV, which makes the least direct gap 3.85 eV, as in HSE06. That is also its band gap.", "The transition across r²SCAN+U's least direct gap, at Γ, is forbidden or nearly so: its Kane energy 2|p|²/m is under 0.01 eV. The first transition at that point whose mean Kane energy is 1 eV or more lies 1.71 eV higher.", "Direct absorption that is under 1 per μm, but can still matter in a thick piece, begins at the least direct gap of 3.85 eV.", "Some polarisation reaches 1 per μm at 5.04 eV, and at 5.15 eV all of them do, a spread of 0.10 eV. By axis, it is first reached at 5.04 eV across c and 5.15 eV along c.", "Up to 11 eV, the mean ε₂, smoothed by 0.1 eV, has peaks of 2.6 at 5.5 eV, 2.6 at 6.1 eV and 2.5 at 7.2 eV.", "In a magnet one shift for all transitions is crude, and those within an ion's own shell, which colour many such crystals, are missing. Local fields, which are strong in a molecule or a molecular ion, would lower the index most along its bonds, and can halve the birefringence. With uranium, spin–orbit coupling could lower the edge by anything from almost nothing to about 1.2 eV, and no value from this spectrum is corrected for that. If p, d or f levels of uranium form a band edge, spin–orbit coupling mixes them, which can brighten a weak or forbidden transition, though not one that parity forbids, and can shrink the spread between polarisations. r²SCAN+U misplaces the f levels of uranium, so the transitions from or to them are unreliable.", "The remaining notes are on the crystal's structure and ground state.", "The magnetic order is undecided, since the lowest states are too close to rank with confidence.", "The gap depends on the order: in r²SCAN+U and on the same k-points, another state, with opposed spins and no net moment, has a gap that is 0.19 eV wider."]}, "run_times": {"this_property": ["HSE06 single point with band energies, 2 runs (10 atoms, 4×4×4 k-mesh, bands at 2 k-points, spin-polarised): 40 to 72 s each on 16 vCPUs.", "PBEsol+U single point, 2 runs (10 atoms, 25 k-points, spin-polarised): 4 s each on 4 vCPUs (AMD EPYC).", "PBEsol+U search for the lowest filling of the orbitals (10 atoms, 25 k-points, spin-polarised, light settings): 29 s on 4 vCPUs (AMD EPYC).", "r²SCAN+U single point with independent-particle optics, 2 runs (10 atoms, 400 k-points, spin-polarised): 19 s (1 k-point for the optics, 27 empty bands) and 68 s (43 empty bands, k·p interpolation between the k-points) on 16 vCPUs.", "Together these used 56 vCPU-minutes."]}}